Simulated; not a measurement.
{"formula": "SrLaFe2O6", "space_group": "R32", "property": "magnetocrystalline anisotropy and orbital moments", "method": {"name": "r²SCAN with spin–orbit coupling, by second variation with a local stand-in for r²SCAN's exchange–correlation kernel in the spins' response", "program": "dft", "known_error": "On 20 ferromagnetic metals in our tests, given their measured structures and orders, it had the measured easy direction for 15 and the anisotropy constant within a factor of two for 10, but another order can reverse its sign."}, "notes": ["These values belong to the calculated collinear order, which may well not be the real one, and another order would have others.", "The finest k-mesh has 2,744 points, with 75 empty bands and a smearing of 0.1 eV.", "An element's sites are numbered as they come in the structure.", "The remaining notes are on the crystal's structure and ground state.", "r²SCAN+U can choose the wrong magnetic order, or give one to a crystal that really has none."], "caution": "The crystal's structure or ground state is in some doubt; see the notes after the results.", "values": {"anisotropy_constant_MJ_per_m3": null}, "structure": {"cell": {"a": 5.524, "c": 13.387}, "sites": [["Sr", "3a", 0, 0, 0], ["La", "3b", 0, 0, 0.5], ["Fe", "6c", 0, 0, 0.2501], ["O", "9d", 0.4613, 0, 0], ["O", "9e", 0.5516, 0, 0.5]], "relaxed_in": "r²SCAN+U (U = 2.5 eV on Fe)", "starting_structure": "a calculated one from the Materials Project"}, "ground_state": {"method": "r²SCAN+U", "program": "dft", "energy_above_hull_meV_per_atom": 13, "magnetic_order": "ferromagnetic"}, "notes_on_the_results": {"notes": ["None of the figures below is given as a value, since it is an oxide or a halide that comes out as a metal, which is often false and then spoils the anisotropy.", "Spin–orbit coupling is added to the collinear state by second variation. In r²SCAN the spin moments within atomic spheres are Fe 3.56, O1 0.18, O2 0.17 μB. This calculation leaves out the U, so its moments and gap differ from the ground state's. The net spin moment gives μ₀M = 0.87 T.", "The spins come out lying in the plane at right angles to c. Along c they cost 0.0341 meV per magnetic atom more, so K = −0.093 MJ/m³, to within about 0.018 from the k-points and their smearing.", "Orbital moments within atomic spheres, in second variation, with the spins along c and then along a, and positive where parallel to the atom's spin: Fe 0.016 and 0.018 μB.", "The remaining notes are on the crystal's structure and ground state.", "Another structure of this formula, one built by analogy with a form of CaLaFe₂O₆, in space group P2_1/m, lies 6 meV per atom below the crystal.", "The Fe ions lie on a symmetry axis and, by a rough count from the net moment, may have their d level partly filled, and no run started from a Jahn–Teller distortion that alternates from ion to ion. So r²SCAN+U could have missed a gap that needs such a distortion, or an order of the orbitals or charges.", "The crystal comes out as a metal with its U, which suits insulators: a U favours moments, and an order of charges or orbitals that would open a gap can be missed."]}, "run_times": {"this_property": ["r²SCAN single point with force-theorem magnetic anisotropy (10 atoms, 7×7×7 k-mesh, spin-polarised): 96 s on 4 vCPUs (AMD EPYC).", "r²SCAN single point with force-theorem magnetic anisotropy (10 atoms, 7×7×7 k-mesh, 14×14×14 k-mesh for the non-self-consistent bands, spin-polarised): 78 s on 16 vCPUs (AMD EPYC).", "pymatgen, Ewald sums of magnetic dipoles: 1 s on 4 vCPUs (AMD EPYC).", "Together these used 27 vCPU-minutes."]}}